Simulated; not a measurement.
{"formula": "Mn3WO6", "space_group": "R-3", "property": "surface energy and band edges", "of": {"face": "(0 2 -2 1)", "terminations": ["O, with Mn2O at 0.66 Å beneath it as cut", "O, with W at 0.55 Å beneath it as cut"]}, "method": {"name": "r²SCAN+U (U = 1.7 eV on Mn and 3 eV on W) on a slab", "program": "dft", "known_error": "Magnets with a gap are untested, and on ten faces of other crystals ionisation energies were on average 0.8 eV too low in r²SCAN and 0.4 eV off in HSE06, and up to 1.7 and 1.1 too low. No slab in those tests had a U."}, "notes": ["The slab was started in the crystal's magnetic order, and no other was tried at the face.", "The band edges are the crystal's own, and leave out the face's states in the gap, which either side may hold.", "The moments are sizes, for each element's outermost atoms, however deep those lie. Each is within a sphere whose radius is about 0.4 of its atom's shortest bond, so a change in that bond at the face changes the value by that alone.", "The cut isn't flat, but goes round some atoms.", "The cut breaks 16.7 Mn–O (2.08 to 2.33 Å) and 3.0 W–O (1.92 to 1.93 Å) bonds per nm², for the two new faces together.", "The slab's two sides differ, so its energy and stress are their means, and any pair of numbers is in the order of the terminations.", "With a U, the d or f electrons at a face may have several states, and no other was sought.", "The slab is bare and stoichiometric. A learned potential (PET-OMat) chose its cut and starting positions, from which r²SCAN+U relaxed it, with its middle held. A reconstruction may have been missed.", "The values leave out spin–orbit coupling.", "The remaining notes are on the crystal's structure and ground state.", "In our tests on oxides of divalent Mn or Ni, the gap in r²SCAN with a U was mostly too narrow, by up to 1.8 eV.", "r²SCAN+U can choose the wrong magnetic order, or give one to a crystal that really has none."], "caution": "Some of these results are doubtful; see the notes after them.", "values": {"mean_surface_energy_J_per_m2": 1.09, "ionisation_energy_eV": [5.13, 5.21], "electron_affinity_eV": [3.27, 3.36], "filled_surface_states_above_valence_top_eV": 0.52, "empty_surface_states_below_conduction_bottom_eV": 0.3, "mean_tensile_surface_stress_averaged_over_directions_N_per_m": 0.1, "outer_atoms_move_out_from_slab_middle_A": [{"O": -0.18}, {"O": 0.03}], "moment_within_spheres_of_topmost_atoms_μB": [{"Mn": 3.94}, {"Mn": 4.02}], "their_moment_within_spheres_in_the_crystal_μB": [{"Mn": 4.14}, {"Mn": 4.14}]}, "structure": {"cell": {"a": 8.89, "c": 10.475}, "sites": [["Mn", "18f", 0.039, 0.2684, 0.2103], ["W", "3a", 0, 0, 0], ["W", "3b", 0, 0, 0.5], ["O", "18f", 0.0194, 0.1817, 0.8893], ["O", "18f", 0.0257, 0.1929, 0.3996]], "relaxed_in": "r²SCAN+U (U = 1.7 eV on Mn and 3 eV on W)", "starting_structure": "a measured one from the Crystallography Open Database", "slab": {"atoms": 100, "thickness_A": 18.1, "surface_cell": {"a": 8.66, "b": 8.67, "gamma": 61.6}}}, "ground_state": {"method": "r²SCAN+U", "program": "dft", "energy_above_hull_meV_per_atom": 14, "magnetic_order": "ferrimagnetic", "kind_of_order_is_decided_in_this_method": false}, "notes_on_the_results": {"notes": ["Relaxing moves O atoms by up to 1.3 Å, so the values are of a face that has rearranged, and may no longer end as it was cut.", "A calculation of the band edges in HSE06 failed, since the slab's spins changed in one of its runs.", "The remaining notes are on the crystal's structure and ground state.", "The magnetic order is undecided, since the lowest states are too close to rank with confidence.", "The gap depends on the order: in r²SCAN+U and on the same k-points, another state, with opposed spins and no net moment, has a gap that is 0.32 eV wider."]}, "run_times": {"this_property": ["The learned potential PET-OMat, first guess at the structure, which DFT may not use (20 atoms): 9 s on 4 vCPUs (Intel Xeon).", "The learned potential PET-OMat, screening and relaxations of candidate slabs, 5 runs: from 93 s (at most 96 atoms, 1 face) to 8.9 min (at most 200 atoms, 5 faces) on 16 vCPUs, summing to 22 min.", "r²SCAN+U relaxation in a fixed cell, 4 runs (6 k-points, spin-polarised, cell with vacuum): from 47 s (60 atoms, 8 steps) to 2.2 min (100 atoms, 8 steps) on 16 vCPUs (AMD EPYC), summing to 6.2 min.", "r²SCAN+U single point, 9 runs (spin-polarised): from 15 s (20 atoms, 4×4×4 k-mesh) to 2.9 min (60 atoms, 16 k-points, cell with vacuum) on 16 vCPUs (AMD EPYC), summing to 14 min.", "r²SCAN+U single point, 3 runs (spin-polarised): from 19 s (20 atoms, 72 k-points) to 2.2 min (60 atoms, 12 k-points, cell with vacuum) on 4 vCPUs, summing to 3.3 min.", "r²SCAN+U single point, 2 runs (60 atoms, 81 k-points, spin-polarised, cell with vacuum): 7.0 to 10 min each on 32 vCPUs.", "r²SCAN+U single point with band energies, 3 runs (spin-polarised): from 9 s (20 atoms, 36 k-points, bands at 1 k-point) to 4.5 min (100 atoms, 12 k-points, bands at 20 k-points, cell with vacuum) on 16 vCPUs (AMD EPYC), summing to 8.2 min.", "HSE06 single point with band energies (20 atoms, 36 k-points, bands at 5 k-points, spin-polarised): 57 s on 16 vCPUs (AMD EPYC).", "HSE06 single point, 3 runs (60 atoms, 4 k-points, spin-polarised, cell with vacuum): 2.4 to 4.2 min each on 16 vCPUs (AMD EPYC), summing to 9.5 min.", "r²SCAN+U single point, 6 runs (spin-polarised): from 14 s (20 atoms, 63 k-points) to 5.6 min (100 atoms, 16 k-points, cell with vacuum) on 16 vCPUs (AMD EPYC), summing to 12 min.", "r²SCAN+U relaxation in a fixed cell, 2 runs (spin-polarised, cell with vacuum): 62 s (60 atoms, 4 k-points, 8 steps) and 6.7 min (100 atoms, 9 k-points, 9 steps) on 16 vCPUs (AMD EPYC).", "r²SCAN+U single point with band energies (100 atoms, 16 k-points, bands at 20 k-points, spin-polarised, cell with vacuum): 9.2 min on 16 vCPUs (AMD EPYC).", "Together these used 34 vCPU-hours.", "These runs were for 5 cuts of its faces together."]}}